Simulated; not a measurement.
{"step": "Ru(CH3)Cl(CO)3* → RuCl(CO)3* + CH3*", "face": "RuAl(110)", "about": "Part of a network of reactions for the thermal atomic layer deposition of RuAl on itself. The slab was cut from the crystal at rev-vdW-DF2's lattice (a = 2.993 Å), and is 6.3 Å thick, with its lowest 50% of atoms held and Al and Ru outermost. In rev-vdW-DF2 its surface energy is 42% above that of the lowest face that was tried, (100), at chemical potentials midway between those of the film's equilibria with its two neighbouring solids. In rev-vdW-DF2's tests of this slab with Cl, CO and an adatom, a finer k-mesh than the energies' moved an energy of adsorption by up to 0.007 eV (0.4%), a wider cell (where the site was the same) by 0.01 eV (0.6%), and more held layers by 0.05 eV (2.7%), where the percentages are of those energies' mean size. The clean slab has no moment in rev-vdW-DF2, but r²SCAN+rVV10 has a magnetic state that is 1 meV an atom lower, which isn't used.", "method": "Plane-wave PAW DFT in our DFT code. rev-vdW-DF2 made the structures and vibrations, from starts that learned potentials proposed, and r²SCAN+rVV10, optB88-vdW and RPBE are single points on those structures. optB88-vdW is close kin to rev-vdW-DF2, so their agreement shows little, and RPBE has no dispersion, so it binds large fragments too weakly. A star marks what is adsorbed. Each fragment is alone in its cell on a clean face, where a film that grows is crowded and rough. Energies are electronic, with no zero-point energy unless they say so. The slab is Al32Ru32, with its lowest 32 atoms held, in a cell of 1.01 nm² by 25 Å, with a dipole correction. Its k-mesh is 2×2 shifted for structures and 3×3 for energies, which are extrapolated from a Gaussian smearing of 0.2 eV. Each energy had a search for lower electronic states. rev-vdW-DF2's also tested for a magnet, and the other methods have spin only where it found one. Wavenumbers are with the slab held still, so by the reduced mass the stretch of a bond to one of its atoms is too low, by up to about half where that atom is much the lighter. Reactants and products are each at their lowest found, and apart, from runs that aren't among those timed here. Atoms count as bonded within 1.22 times the sum of their covalent radii plus 0.1 Å, and hollows of different stacking aren't told apart.", "search": "The learned potential PET-MAD began 36 scans and 80 guesses with the bonds half made, and refined the lowest, which it also tried at 24 other places. Another learned potential climbed from 32 copies of the lowest tops. DFT tried 1 of the lowest paths, and a lower one may exist. Moves between sites and conformers are taken to be faster than the step. One calculator jumped between all these structures, which is the likely cause of any warning on its trajectory's energy.", "known_errors": ["Against 15 barriers of small molecules on Ru, Rh, Ir and NiAl, derived from measurements (three are those of functionals that match molecular beams, one of them RPBE), the mean absolute error was 0.41 eV (46% of the mean size) in rev-vdW-DF2, 0.50 (55%) in r²SCAN+rVV10, 0.35 (39%) in optB88-vdW and 0.16 (18%) in RPBE. On average rev-vdW-DF2 put the 7 from the gas 0.56 eV (77%) too low, the 5 splittings on the surface 0.29 eV (31%) too low and the 3 recombinations 0.28 eV (22%) too high. In rev-vdW-DF2, 29 differences between them of over 0.2 eV (0.87 on average) were 58% off, and 86% had the right sign. So rev-vdW-DF2 missed our pass mark (0.2 eV and 25%, with differences under 50% off and 85% right in sign). RPBE met it. Trends between faces are barely tested. No measured case had a halogen, a precursor or a large ligand, or was on Mo or a silicide.", "In all 26 whole reactions that were checked against tabulated enthalpies (of metal halides, carbonyls and RuO₄), all four methods put the way from the gaseous precursor to the film too far uphill, by a mean 1.6 to 1.9 eV a molecule (47% to 57% of the mean size). Their spread doesn't show this error, and how it's shared among the steps is unknown.", "A random 162 steps were searched again on PET-MAD alone, about three times as hard and from another seed. In rev-vdW-DF2 its top was over 0.1 eV lower (about 14% of a typical barrier) in 24, and that much higher in 11. Only 10 of the lower ones were converged saddles that lead to the products, and those were at most 0.5 eV lower.", "As a test of the program alone, VASP made r²SCAN+rVV10 single points on the same structures for 1099 steps of smaller fragments without spin. Its barriers differed from our DFT code's by a mean 0.004 eV (0.6% of their mean size), and by at most 0.03."], "outcome": "The top is a saddle that was converged on DFT's forces, with a negative curvature along its mode. DFT relaxations from its two sides gave the structures before and after it. Those could stop at 0.05 eV/Å, so either may be a shelf and no true minimum.", "top_above_the_reactants_eV": {"rev-vdW-DF2": 1.13, "r²SCAN+rVV10": 1.2, "optB88-vdW": 1.14, "RPBE": 0.99, "range": "0.21 eV, 19% of their mean size (0.07 eV without RPBE)"}, "reaction_energy_eV": {"rev-vdW-DF2": -0.1, "r²SCAN+rVV10": -0.16, "optB88-vdW": -0.01, "RPBE": 0.04, "range": "0.20 eV, of values near zero (0.15 eV without RPBE)", "signs": "differ, but only by RPBE's"}, "rates": {"about": "By transition-state theory, at kT/h over the highest in free energy of the top and the two sides, with no tunnelling, diffusion or count of equivalent paths. Where two fragments meet, a constant is per site, and is to be multiplied by both coverages. The adsorbate's atoms vibrate harmonically on a rigid slab, with imaginary modes and those under 50 cm⁻¹ raised to that, which understates the entropy of what is loosely bound.", "°C": [200, 300, 400], "forward": {"rev-vdW-DF2_zero_point_change_to_the_top_eV": -0.09, "rev-vdW-DF2_prefactor_over_the_top_at_300_°C_per_s": "1.6e+13", "log10_rate_constant_per_s": {"rev-vdW-DF2": [2.1, 4.1, 5.4], "r²SCAN+rVV10": [1.3, 3.4, 4.9], "optB88-vdW": [2.0, 3.9, 5.4], "RPBE": [3.5, 5.2, 6.4], "range": [2.2, 1.8, 1.5], "range_without_RPBE": [0.8, 0.7, 0.5]}}, "backward": {"rev-vdW-DF2_zero_point_change_to_the_top_eV": -0.01, "rev-vdW-DF2_prefactor_over_the_top_at_300_°C_per_s": "4.2e+13", "log10_rate_constant_per_s": {"rev-vdW-DF2": [0.5, 2.8, 4.5], "r²SCAN+rVV10": [-0.9, 1.7, 3.5], "optB88-vdW": [1.4, 3.5, 5.1], "RPBE": [3.5, 5.3, 6.6], "range": [4.4, 3.6, 3.1], "range_without_RPBE": [2.3, 1.8, 1.6]}}}, "in_rev-vdW-DF2": {"apart": {"Ru(CH3)Cl(CO)3*": "Ru to 2 Al and 2 Ru; C to 1 Al and 2 Ru (×3); O to 1 Ru (×2); Cl to 2 Ru", "RuCl(CO)3*": "Ru to 2 Al and 2 Ru; C to 1 Al and 2 Ru (×3); O to 1 Ru (×2); Cl to 2 Ru", "CH3*": "C to 1 Al and 2 Ru"}, "along_the_path": {"before": {"eV_against_the_top_on_the_structures_mesh": -0.25, "parting_Ru1–C2_Å": 2.15, "bonded": "Ru to 2 Al and 2 Ru; H to 1 Ru; C to 1 Al and 2 Ru (×2); O to 1 Ru; Cl to 2 Ru"}, "top": {"eV_against_the_top_on_the_structures_mesh": 0.0, "parting_Ru1–C2_Å": 2.53, "bonded": "Ru to 2 Al and 2 Ru; C to 2 Ru; H to 1 Ru; C to 1 Al and 2 Ru (×2); O to 1 Ru; Cl to 2 Ru"}, "after": {"eV_against_the_top_on_the_structures_mesh": -0.52, "parting_Ru1–C2_Å": 3.68, "bonded": "Ru to 2 Al and 2 Ru; C to 1 Al and 2 Ru (×3); O to 1 Ru; Cl to 2 Ru"}}, "at_the_top": {"bonds_to_the_slab_Å": {"Ru1–Al(s)": [2.67, 2.74], "Ru1–Ru(s)": [2.82, 2.88], "C2–Ru(s)": [2.24, 2.54], "H3–Ru(s)": [1.73], "C6–Ru(s)": [1.97, 2.04], "C6–Al(s)": [2.45], "C10–Ru(s)": [2.06, 2.31], "C10–Al(s)": [2.35], "O11–Ru(s)": [2.22], "Cl12–Ru(s)": [2.47, 2.53]}, "own_bonds_Å": {"Ru1–C2": 2.53, "C2–H3": 1.26, "Ru1–C6": 2.52, "Ru1–O7": 2.22, "C6–O7": 1.24, "Ru1–C8": 1.89, "C8–O9": 1.15, "Ru1–C10": 1.98, "C10–O11": 1.25, "Ru1–Cl12": 2.72}, "bader_charge_e": -2.0, "bader_charges_e": {"Ru1": 0.4, "C2": -0.44, "C6": 0.36, "O7": -1.06, "C8": 0.95, "O9": -1.09, "C10": 0.33, "O11": -1.07, "Cl12": -0.49}, "work_function_eV": {"clean": 4.91, "with_it": 5.26}, "d_band_centre_of_the_bonded_atoms_when_clean_eV": -0.83, "largest_move_of_a_slab_atom_Å": 0.24, "wavenumbers_cm-1": "67i 57 58 92 103 123 141 148 171 193 207 217 268 284 294 309 327 371 385 391 444 464 471 490 556 569 793 1152 1326 1439 1447 1477 1689 1994 2918 3021", "structure_Å": "Ru1 0.00 0.00 2.11; C2 -0.18 2.52 1.93; H3 0.13 3.73 1.79; H4 0.67 2.30 2.60; H5 -1.06 2.65 2.57; C6 0.72 -2.31 1.43; O7 0.50 -2.10 2.63; C8 -0.58 0.33 3.88; O9 -0.95 0.51 4.96; C10 -1.92 -0.14 1.63; O11 -2.91 -0.63 2.20; Cl12 2.72 0.19 2.14; Al(s) -0.78 -1.18 -0.15; Al(s) 0.96 1.34 -0.09; Ru(s) -1.61 1.32 0.21; Ru(s) 1.81 -1.12 0.17; Ru(s) 0.07 3.72 0.06; Ru(s) 0.13 -3.59 0.05; Ru(s) -3.35 -1.05 0.07; Ru(s) 3.54 1.24 0.06"}}, "run_times": ["a search for a fragment's poses with the learned potential PET-MAD (76 atoms): 753 s on 16 vCPUs (AMD EPYC).", "a search for a step's saddles with the learned potential PET-MAD (76 atoms): 2,110 s on 16 vCPUs (AMD EPYC).", "rev-vdW-DF2 search for a saddle and its ends in our DFT code, with the learned potential PET-MAD choosing the steps (76 atoms): 523 s on 16 vCPUs (AMD EPYC).", "rev-vdW-DF2 relaxation of a slab in our DFT code (64 atoms): 22 s on 16 vCPUs (AMD EPYC).", "rev-vdW-DF2 single point on a slab in our DFT code, with a search for lower electronic states, 3 runs (64 to 76 atoms): 15 to 615 s each on 16 vCPUs (AMD EPYC, Intel Xeon).", "r²SCAN+rVV10 single point on a slab in our DFT code, with a search for lower electronic states, 2 runs (64 to 76 atoms): 148 to 202 s each on 16 vCPUs (AMD EPYC, Intel Xeon).", "optB88-vdW single point on a slab in our DFT code, with a search for lower electronic states, 2 runs (64 to 76 atoms): 29 to 44 s each on 16 vCPUs (AMD EPYC).", "RPBE single point on a slab in our DFT code, with a search for lower electronic states, 2 runs (64 to 76 atoms): 24 to 26 s each on 16 vCPUs (AMD EPYC).", "searches for saddles and their ends with a learned potential, and not DFT (76 atoms): 28 s on one shared H100.", "rev-vdW-DF2 force constants of an adsorbate by finite differences in our DFT code, 2 runs (76 atoms): 386 to 631 s each on 16 vCPUs (AMD EPYC)."]}